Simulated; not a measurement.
{"formula": "ThTe", "space_group": "Pm-3m", "property": "optical response and colour of a metal", "method": {"name": "r²SCAN+rVV10", "program": "dft", "known_error": "In our tests on 21 metals, its reflectance near 633 nm missed the measured one by 4 percentage points in the median, but by 19 to 28 in copper, TiN and AuAl₂, and in an earlier test by 38 in VN."}, "notes": ["The spectrum is that of independent particles, without local fields or spin–orbit coupling. The free electrons' damping isn't calculated, but taken as 0.1 eV. The transitions between bands are smeared by 0.1 eV, and their lifetimes, which would smooth peaks and dips, are left out.", "A reflectance is a flat surface's at normal incidence, and the colour is that of its mirror reflection in daylight. They and ε are means over polarisations. The film is free-standing and has that mean ε, and the sunlight is AM1.5G. The sphere is far smaller than the wavelength, and a value for a range is a mean over photon energy. The dip is the lowest clear local minimum from 390 to 750 nm, and its place is only rough.", "The lowest plasmon is taken as the first energy at which ε₁ rises through zero with an ε₂ under 2, or under 5 if that zero is sharp. The strongest peak of energy loss can lie far higher. Over 8 eV ε₁ often grazes zero, so the plasmon can be many eV wide, and another zero could have counted. Its energy hasn't been tested against measurement."], "structure": {"cell": {"a": 3.846}, "sites": [["Th", "1a", 0, 0, 0], ["Te", "1b", 0.5, 0.5, 0.5]], "relaxed_in": "r²SCAN+rVV10", "starting_structure": "a measured one from the Crystallography Open Database"}, "values": {"unscreened_plasma_energy_of_free_electrons_eV": 4.38, "lowest_plasmon_eV": 15.74, "interband_onset_eV": null, "reflectance_percent": {"450 nm": 27, "550 nm": 37, "633 nm": 42, "650 nm": 42}, "permittivity_at_633_nm": {"ε1": 0.66, "ε2": 11}, "dip_in_reflectance": {"wavelength_nm": 430, "reflectance_percent": 26}, "interband_ε2": {"0.5 eV": 37, "0.75 eV": 25, "1 eV": 20, "1.25 eV": 20, "1.5 eV": 19, "2 eV": 11, "3 eV": 4.9, "5 eV": 9.2}, "colour_CIELAB": {"L*": 67, "a*": 2, "b*": 14, "C*": 14}, "sunlight_absorbed_by_an_opaque_piece_percent": 50, "daylight_through_a_10_nm_film_percent": 45, "absorption_of_a_small_sphere_in_water_um2_per_um3": {"400 to 700 nm": 17, "700 to 1350 nm": 8.0}, "mean_interband_ε2_from_800_to_2500_nm": 23}, "ground_state": {"method": "r²SCAN+rVV10", "program": "dft", "energy_above_hull_meV_per_atom": 0, "magnetic_order": "none"}, "notes_on_the_results": {"notes": ["The mean ε₁ first rises through zero at 1.88 eV, but with an ε₂ of 10 that is too damped to count as a plasmon. The lowest zero that is sharp, or has little loss, is the plasmon at 15.74 eV.", "Up to 8 eV, the mean ε₂ of the transitions between bands has local peaks of 17 at 4.0 eV and 14 at 5.5 eV. It is already over 1 at 0.3 eV, the lowest energy that is looked at, so no onset is given. A clear window, in which it stays under 1 just above the plasmon, is looked for only where the plasmon lies under 5 eV.", "Between 0.5 and 5 eV, a small sphere of it in water absorbs with its most prominent peak at 2.44 eV, where its cross-section for each volume is 22 μm² per μm³ and ε is 2.1 + 7.4i. By 5 eV that cross-section has risen further, to 46. The sphere's plasmon needs ε₁ near −3.5 and a small ε₂."]}, "run_times": {"this_property": ["r²SCAN+rVV10 single point with independent-particle optics (2 atoms, 11×11×11 k-mesh, 29 empty bands): 1.9 min on 4 vCPUs (AMD EPYC)."]}}